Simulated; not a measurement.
{"formula": "Li2BaNb2O7", "space_group": "C2/m", "property": "Bader charges", "method": {"name": "r²SCAN, with Bader's analysis of the density", "program": "our DFT code", "known_error": "In our tests on over 100 crystals, our DFT code's and VASP's mean charges of an element differed by 0.01 e in the median, and by about 0.3 e at most, in perchlorates, where our DFT code's match a calculation with all the electrons."}, "notes": ["Sites are numbered by element in the order of the structure's list, and are given only where an element's atoms differ by 0.05 e or more.", "A Bader charge is not an oxidation state: in a salt it's usually smaller, and in an alloy it also counts how the atoms share the space.", "Our own script averages the atoms' charges, and gives any maximum of the density on a bond between two like atoms of a non-metal or metalloid to those atoms.", "The remaining notes are on the crystal's structure and ground state.", "The gap in r²SCAN is typically 20 to 30% too narrow, by our tests."], "structure": {"cell": {"a": 5.674, "b": 5.672, "c": 9.389, "beta": 107.26}, "sites": [["Li", "4g", 0, 0.2459, 0], ["Ba", "2c", 0, 0, 0.5], ["Nb", "4i", 0.395, 0, 0.2599], ["O", "2d", 0, 0.5, 0.5], ["O", "4i", 0.2766, 0, 0.0538], ["O", "8j", 0.1358, 0.2498, 0.2759]], "relaxed_in": "r²SCAN", "starting_structure": "a calculated one from the Alexandria database"}, "values": {"mean_charges_e": {"Li": 0.91, "Ba": 1.58, "Nb": 2.85, "O": -1.3}, "charges_of_unlike_sites_e": {"O1": -1.37, "O2": -1.31, "O3": -1.28}, "mean_basin_volumes_Å3": {"Li": 3.1, "Ba": 20.5, "Nb": 9.0, "O": 14.2}}, "ground_state": {"method": "r²SCAN", "program": "our DFT code", "energy_above_hull_meV_per_atom": 18, "magnetic_order": "none"}, "run_times": {"this_property": ["Our DFT code, r²SCAN single point with Bader charges (12 atoms, 243 k-points): 25 s on 4 vCPUs (Intel Xeon)."]}}